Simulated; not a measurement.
{"formula": "Ta5Al3C", "space_group": "P6_3/mcm", "property": "phonon-limited electrical resistivity", "method": {"name": "Harmonic phonons and their coupling to the electrons by linear response in PBEsol, with spin–orbit coupling, and then the Boltzmann equation, whose result our own script scales to the converged plasma energy", "program": "dft", "known_error": "In our tests on 16 heavy metals it gave 0.6 to 1.3 times the measured resistivities, and typically 0.85 times."}, "notes": ["The mesh of phonons stands for a supercell 15 Å wide. The electrons' smearing of 0.4 eV, with which the phonons were calculated, can hide a weak charge-density wave. For the sums over the Fermi surface, the phonons and their coupling were interpolated onto a much denser mesh.", "The resistivity that is given without an axis is the inverse of the conductivity's mean over directions, the mean free path is a mean too, and the plasma energy a root mean square.", "In our tests on 19 superconductors, which were without spin–orbit coupling, λ in PBEsol missed the value inferred from experiment by a factor of 1.4 on average.", "It's in PBEsol since we don't run r²SCAN's linear response with spin–orbit coupling."], "caution": "Some of these results are doubtful; see the notes after them.", "structure": {"cell": {"a": 7.762, "c": 5.315}, "sites": [["Ta", "4d", "1/3", "2/3", 0], ["Ta", "6g", 0.2323, 0, 0.25], ["Al", "6g", 0.5914, 0, 0.25], ["C", "2b", 0, 0, 0]], "relaxed_in": "r²SCAN", "starting_structure": "a calculated one from the Materials Project"}, "values": {"resistivity_300K_microohm_cm": 69, "resistivity_by_axis_300K_microohm_cm": {"a": 140, "c": 34}, "resistivity_rise_300K_percent_per_K": 0.37, "resistivity_77K_microohm_cm": 11, "resistivity_of_8nm_wire_along_best_of_three_axes_300K_microohm_cm": 44, "current_weighted_mean_free_path_300K_nm": 5.1, "drude_lifetime_300K_fs": 13, "electronic_thermal_conductivity_by_wiedemann_franz_300K_W_per_m_K": 11, "plasma_energy_eV": 2.3, "plasma_energy_by_axis_eV": {"a": 1.6, "c": 3.3}, "root_mean_square_fermi_speed_1e6_m_per_s": 0.29, "states_of_both_spins_at_fermi_level_per_eV_per_atom": 0.38, "electron_phonon_coupling_lambda": 0.35, "transport_electron_phonon_coupling": 0.33, "phonon_energy_below_which_half_of_the_transport_coupling_lies_meV": 14, "phonon_energy_below_which_half_of_the_resistivity_at_77K_lies_meV": 13}, "ground_state": {"method": "r²SCAN", "program": "dft", "energy_above_hull_meV_per_atom": 42, "magnetic_order": "none"}, "notes_on_the_results": {"notes": ["The ground state is a semimetal, whose bands overlap by under 0.5 eV, so the values depend strongly on where the functional puts the bands' edges. Two such crystals that we compared with measurements got only about a third of their measured resistivities.", "The values aren't for the structure given, but for the one to which it relaxes again in PBEsol without spin–orbit coupling, where its volume is 1.2% smaller.", "In μΩ cm, the resistivity is 1207 times the transport coupling, λ_tr, over the square of the plasma energy in eV, times 0.94 for how fully 300 K excites the phonons, and times 0.98 for the rest: the current favours the states that scatter least, and the bands change within kT of the Fermi level. The rise with temperature and the value at 77 K are by Ziman's formula, which at 77 K lay 10 to 80% above the full Boltzmann equation in our tests.", "The wire is a square one along c, the best of three directions at right angles, whose walls scatter every electron diffusely. Wires in other directions may differ: in our two tests on cubic metals, they gave up to 7% more in NiAl, and about twice as much in ReO₃.", "The mean free path isn't scaled to the converged plasma energy, and its convergence with the mesh for the Fermi surface wasn't checked. With an eighth of the points on the mesh for the Fermi surface, the resistivity comes out 2% lower, and changes by up to 2% along single directions, and the wire's differs by 2%. The full mesh's density of states is within 3% of the converged one. The phonons' own mesh wasn't refined. At q = (0, 0, 0.5) and q = (0.5, 0, 0.5) in the reciprocal axes of the cell that is given, where a distortion would double the primitive cell, the phonons are merely interpolated, so an instability there could be missed."]}, "run_times": {"this_property": ["PBEsol single point, 2 runs (18 atoms): 7 s (45 k-points) and 19 s (490 k-points) on 4 vCPUs (Intel Xeon).", "PBEsol relaxation (18 atoms, 175 k-points, 5 steps): 6 s on 16 vCPUs (Intel Xeon).", "PBEsol+SOC DFPT electron–phonon coupling with its ground state, Boltzmann resistivity and Eliashberg equations (18 atoms, 96 k-points, 12-point q-mesh, 2,592-point fine k- and q-mesh): 73 min on 60 vCPUs (Intel Xeon).", "Together these used 73 vCPU-hours."]}}